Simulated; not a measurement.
{"step": "Pt(CH3)2* → Pt(CH2)(CH3)* + H*", "face": "Pt(111)", "about": "Part of a network of reactions for the thermal atomic layer deposition of Pt on itself. The slab was cut from the crystal at rev-vdW-DF2's lattice (a = 3.954 Å), and is 6.8 Å thick, with its lowest 50% of atoms held. In rev-vdW-DF2's tests of this slab with Cl, CO and an adatom, a finer k-mesh than the energies' moved an energy of adsorption by up to 0.02 eV (1.5%), a wider cell (where the site was the same) by 0.03 eV (1.7%), and more held layers by 0.04 eV (2.7%), where the percentages are of those energies' mean size.", "method": "Plane-wave PAW DFT in our DFT code. rev-vdW-DF2 made the structures and vibrations, from starts that learned potentials proposed, and r²SCAN+rVV10, optB88-vdW and RPBE are single points on those structures. optB88-vdW is close kin to rev-vdW-DF2, so their agreement shows little, and RPBE has no dispersion, so it binds large fragments too weakly. A star marks what is adsorbed. Each fragment is alone in its cell on a clean face, where a film that grows is crowded and rough. Energies are electronic, with no zero-point energy unless they say so. The slab is Pt76, with its lowest 38 atoms held, in a cell of 1.29 nm² by 25 Å, with a dipole correction. Its k-mesh is 2×2 shifted for structures and 3×3 shifted for energies, which are extrapolated from a Gaussian smearing of 0.2 eV. Each energy had a search for lower electronic states. rev-vdW-DF2's also tested for a magnet, and the other methods have spin only where it found one. Wavenumbers are with the slab held still, so by the reduced mass the stretch of a bond to one of its atoms is too low, by up to about half where that atom is much the lighter. Reactants and products are each at their lowest found, and apart, from runs that aren't among those timed here. Atoms count as bonded within 1.22 times the sum of their covalent radii plus 0.1 Å, and hollows of different stacking aren't told apart.", "search": "The learned potential PET-MAD began 18 scans and 40 guesses with the bonds half made, and refined the lowest, which it also tried at 24 other places. Another learned potential climbed from 32 copies of the lowest tops. DFT tried 3 of the lowest paths, and a lower one may exist. Moves between sites and conformers are taken to be faster than the step. One calculator jumped between all these structures, which is the likely cause of any warning on its trajectory's energy.", "known_errors": ["Against 15 barriers of small molecules on Ru, Rh, Ir and NiAl, derived from measurements (three are those of functionals that match molecular beams, one of them RPBE), the mean absolute error was 0.41 eV (46% of the mean size) in rev-vdW-DF2, 0.50 (55%) in r²SCAN+rVV10, 0.35 (39%) in optB88-vdW and 0.16 (18%) in RPBE. On average rev-vdW-DF2 put the 7 from the gas 0.56 eV (77%) too low, the 5 splittings on the surface 0.29 eV (31%) too low and the 3 recombinations 0.28 eV (22%) too high. In rev-vdW-DF2, 29 differences between them of over 0.2 eV (0.87 on average) were 58% off, and 86% had the right sign. So rev-vdW-DF2 missed our pass mark (0.2 eV and 25%, with differences under 50% off and 85% right in sign). RPBE met it. Trends between faces are barely tested. No measured case had a halogen, a precursor or a large ligand, or was on Mo or a silicide.", "In all 26 whole reactions that were checked against tabulated enthalpies (of metal halides, carbonyls and RuO₄), all four methods put the way from the gaseous precursor to the film too far uphill, by a mean 1.6 to 1.9 eV a molecule (47% to 57% of the mean size). Their spread doesn't show this error, and how it's shared among the steps is unknown.", "A random 162 steps were searched again on PET-MAD alone, about three times as hard and from another seed. In rev-vdW-DF2 its top was over 0.1 eV lower (about 14% of a typical barrier) in 24, and that much higher in 11. Only 10 of the lower ones were converged saddles that lead to the products, and those were at most 0.5 eV lower.", "As a test of the program alone, VASP made r²SCAN+rVV10 single points on the same structures for 1099 steps of smaller fragments without spin. Its barriers differed from our DFT code's by a mean 0.004 eV (0.6% of their mean size), and by at most 0.03."], "outcome": "The top is a saddle that was converged on DFT's forces, with a negative curvature along its mode. DFT relaxations from its two sides gave the structures before and after it. Those could stop at 0.05 eV/Å, so either may be a shelf and no true minimum.", "top_above_the_reactants_eV": {"rev-vdW-DF2": 0.55, "r²SCAN+rVV10": 0.45, "optB88-vdW": 0.69, "RPBE": 0.78, "range": "0.33 eV, 53% of their mean size (0.24 eV without RPBE)"}, "reaction_energy_eV": {"rev-vdW-DF2": -0.33, "r²SCAN+rVV10": -0.51, "optB88-vdW": -0.2, "RPBE": -0.09, "range": "0.42 eV, 149% of their mean size (0.31 eV without RPBE)", "signs": "agree"}, "rates": {"about": "By transition-state theory, at kT/h over the highest in free energy of the top and the two sides, with no tunnelling, diffusion or count of equivalent paths. Where two fragments meet, a constant is per site, and is to be multiplied by both coverages. The adsorbate's atoms vibrate harmonically on a rigid slab, with imaginary modes and those under 50 cm⁻¹ raised to that, which understates the entropy of what is loosely bound.", "°C": [200, 300, 400], "forward": {"rev-vdW-DF2_zero_point_change_to_the_top_eV": -0.14, "rev-vdW-DF2_prefactor_over_the_top_at_300_°C_per_s": "1.6e+12", "log10_rate_constant_per_s": {"rev-vdW-DF2": [7.8, 8.6, 9.2], "r²SCAN+rVV10": [8.9, 9.5, 9.9], "optB88-vdW": [6.3, 7.4, 8.1], "RPBE": [5.4, 6.6, 7.5], "range": [3.5, 2.9, 2.4], "range_without_RPBE": [2.6, 2.1, 1.8]}}, "backward": {"rev-vdW-DF2_zero_point_change_to_the_top_eV": 0.0, "rev-vdW-DF2_prefactor_over_the_top_at_300_°C_per_s": "3.4e+13", "log10_rate_constant_per_s": {"rev-vdW-DF2": [4.0, 5.7, 6.9], "r²SCAN+rVV10": [3.2, 5.1, 6.4], "optB88-vdW": [4.0, 5.7, 6.9], "RPBE": [4.3, 5.9, 7.1], "range": [1.1, 0.8, 0.7], "range_without_RPBE": [0.8, 0.6, 0.5]}}}, "in_rev-vdW-DF2": {"apart": {"Pt(CH3)2*": "Pt to 3 Pt", "Pt(CH2)(CH3)*": "Pt to 3 Pt; C to 1 Pt", "H*": "H to 3 Pt"}, "along_the_path": {"before": {"eV_against_the_top_on_the_structures_mesh": -0.56, "parting_C6–H8_Å": 1.1, "bonded": "Pt to 3 Pt"}, "top": {"eV_against_the_top_on_the_structures_mesh": 0.0, "parting_C6–H8_Å": 1.46, "bonded": "Pt to 3 Pt; C to 1 Pt; H to 1 Pt"}, "after": {"eV_against_the_top_on_the_structures_mesh": -0.76, "parting_C6–H8_Å": 3.16, "bonded": "Pt to 3 Pt; C to 1 Pt; H to 2 Pt"}}, "at_the_top": {"bonds_to_the_slab_Å": {"Pt1–Pt(s)": [2.58, 2.59, 2.82], "C6–Pt(s)": [2.21], "H8–Pt(s)": [1.67]}, "own_bonds_Å": {"Pt1–C2": 2.04, "C2–H3": 1.1, "C2–H4": 1.1, "C2–H5": 1.1, "Pt1–C6": 1.98, "C6–H7": 1.1, "C6–H9": 1.1}, "bader_charge_e": 0.22, "bader_charges_e": {"Pt1": 0.22, "C2": -0.15, "H3": 0.03, "H4": 0.04, "H5": 0.04, "C6": -0.19, "H7": 0.08, "H8": 0.09, "H9": 0.08}, "work_function_eV": {"clean": 5.95, "with_it": 5.2}, "d_band_centre_of_the_bonded_atoms_when_clean_eV": -2.18, "largest_move_of_a_slab_atom_Å": 0.19, "wavenumbers_cm-1": "785i 112i 56 60 83 102 120 124 298 374 538 598 705 713 726 981 994 1164 1316 1377 1380 1718 2930 2938 3021 3028 3041", "structure_Å": "Pt1 0.00 0.00 2.00; C2 0.72 -0.92 3.67; H3 0.35 -0.42 4.58; H4 0.37 -1.97 3.64; H5 1.82 -0.88 3.63; C6 -1.08 1.61 2.38; H7 -0.45 2.34 2.92; H8 -1.48 2.71 1.51; H9 -2.04 1.38 2.87; Pt(s) -1.29 1.71 0.18; Pt(s) 1.47 0.63 -0.04; Pt(s) -1.02 -1.22 -0.03"}}, "doubts": ["Some of these results are doubtful; see the notes after them."], "notes_on_the_results": {"doubts": ["The top has a second imaginary mode, of 112i cm⁻¹, so a lower structure may lie near."]}, "run_times": ["a search for a fragment's poses with the learned potential PET-MAD (85 atoms): 702 s on 16 vCPUs (Intel Xeon).", "a search for a step's saddles with the learned potential PET-MAD (85 atoms): 770 s on 16 vCPUs (AMD EPYC).", "rev-vdW-DF2 search for a saddle and its ends in our DFT code, with the learned potential PET-MAD choosing the steps (85 atoms): 2,008 s on 16 vCPUs (AMD EPYC).", "rev-vdW-DF2 relaxation of a slab in our DFT code (76 atoms): 85 s on 16 vCPUs (Intel Xeon).", "rev-vdW-DF2 single point on a slab in our DFT code, with a search for lower electronic states, 3 runs (76 to 85 atoms): 26 to 631 s each on 16 vCPUs (AMD EPYC, Intel Xeon).", "r²SCAN+rVV10 single point on a slab in our DFT code, with a search for lower electronic states, 2 runs (76 to 85 atoms): 201 to 330 s each on 16 vCPUs (AMD EPYC).", "optB88-vdW single point on a slab in our DFT code, with a search for lower electronic states, 2 runs (76 to 85 atoms): 105 to 106 s each on 16 vCPUs (AMD EPYC, Intel Xeon).", "RPBE single point on a slab in our DFT code, with a search for lower electronic states, 2 runs (76 to 85 atoms): 88 to 178 s each on 16 vCPUs (Intel Xeon).", "searches for saddles and their ends with a learned potential, and not DFT (85 atoms): 11 s on one shared H100.", "rev-vdW-DF2 force constants of an adsorbate by finite differences in our DFT code, 2 runs (85 atoms): 767 to 1,028 s each on 16 vCPUs (AMD EPYC, Intel Xeon)."]}